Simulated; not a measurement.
{"formula": "Mn14FeGa", "space_group": "Cmmm", "property": "orbital make-up of the electronic states", "method": {"name": "r²SCAN, with Löwdin's projections of the states", "program": "our DFT code", "known_error": "In our tests on 61 crystals, our DFT code and VASP agreed within 0.05 eV on a centre and 1 point on a share nine times in ten, but another choice of orbitals often changes a share by 10 to 60% of itself, and typically moves a centre by 0.1 eV, or by 0.3 for an early metal's d and 0.7 for a metal's p."}, "notes": ["Our DFT code projects the states on free atoms' orbitals, made orthogonal by Löwdin's method, and our own script averages over energy, so counts and shares are approximate.", "A shell's centre is the mean energy of the middle 80% of its filled states, over all its element's atoms, and its marks are the means around their 10% and 90% points. Its count includes its share of the bonds, so a formally empty shell has one too.", "Energies are from the Fermi level, and states are counted down to −12 eV, or −17 for Ga 4s and Ga 4p. A shell may have gaps between its marks, so its centre is a mean and needn't be a level. Weight in a distant band can pull a mark far out, and the centre too.", "Densities of states are of both spins, and are converged to about 5%, except beside narrow peaks and in dips. Those at the Fermi level are averaged over about 0.1 eV, so beside a steep edge they take in its tail.", "The rest of the states lies in shells that aren't named, such as most elements' outer s, or in no orbital, as between the atoms. Most metals' empty p shells aren't projected on, so their neighbours' counts and shares take in part of that weight.", "The remaining notes are on the crystal's structure and ground state.", "r²SCAN puts the magnetic metals Cr, Fe and Co too low in energy beside many of their compounds, so one that has been made can seem unstable, most of all where that element is among its competing phases.", "r²SCAN can give a metal moments that are too large, or that the real one lacks, and can choose the wrong order.", "r²SCAN's large moments on Mn made several metals' volumes over 5% too large in our tests."], "structure": {"cell": {"a": 6.116, "b": 8.653, "c": 8.624}, "sites": [["Mn", "2a", 0, 0, 0], ["Mn", "2b", 0.5, 0, 0], ["Mn", "4e", 0.25, 0.25, 0], ["Mn", "4f", 0.25, 0.25, 0.5], ["Mn", "8n", 0, 0.2529, 0.2556], ["Mn", "8o", 0.2541, 0, 0.2564], ["Fe", "2c", 0.5, 0, 0.5], ["Ga", "2d", 0, 0, 0.5]], "relaxed_in": "r²SCAN", "starting_structure": "a calculated one from the Alexandria database"}, "values": {"filled_shells": {"Mn 3d": {"electrons_per_atom": 5.6, "centre_eV": -3.41, "lower_mark_eV": -4.6, "upper_mark_eV": -1.3}, "Fe 3d": {"electrons_per_atom": 6.9, "centre_eV": -1.54, "lower_mark_eV": -3.7, "upper_mark_eV": -0.6}, "Ga 4s": {"electrons_per_atom": 1.4, "centre_eV": -7.37, "lower_mark_eV": -9.0, "upper_mark_eV": -2.6}, "Ga 4p": {"electrons_per_atom": 3.1, "centre_eV": -3.5, "lower_mark_eV": -6.1, "upper_mark_eV": -0.8}}, "states_at_the_fermi_level_per_eV_per_atom": 0.65, "mean_states_per_eV_per_atom_in_ranges_from_the_fermi_level": {"−1.5 to 0 eV": 0.75, "−0.3 to 0 eV": 0.66, "0 to 0.3 eV": 0.68, "0 to 1.5 eV": 1.22}, "shares_at_the_fermi_level_percent": {"Mn 3d": 67, "Fe 3d": 5, "Ga 4p": 3, "Ga 4s": 1, "the rest": 25}, "states_at_the_fermi_level_per_eV_per_atom_of_its_element": {"Mn 3d": 0.5, "Fe 3d": 0.51, "Ga 4s": 0.061, "Ga 4p": 0.27}}, "ground_state": {"method": "r²SCAN", "program": "our DFT code", "energy_above_hull_meV_per_atom": 31, "magnetic_order": "ferrimagnetic"}, "notes_on_the_results": {"notes": ["Within 1.5 eV of the Fermi level the density of states, per eV and atom and averaged over about 0.1 eV, is highest (1.71) at +1.40 eV. Within 1.5 eV of the Fermi level it is lowest (0.59) at the lower end of that range.", "The remaining notes are on the crystal's structure and ground state.", "The crystal's relaxation began in space group Amm2 with 16 atoms in the primitive cell, and ended within 0.03 Å of the higher symmetry of space group Cmmm."]}, "run_times": {"this_property": ["Our DFT code, r²SCAN single point with density of states (16 atoms, 196 k-points, 1,352-point k-mesh for the density of states, spin-polarised): 3.4 min on 16 vCPUs (AMD EPYC)."]}}